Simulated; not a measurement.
{"subject": "A step of wet etching: the Si–O bond of SiF–O at a corner of the prism Si₆O₉, on the edge between its two triangles, whose other corners bear H, attacked in water by HF₂⁻, with 3 further water molecules", "context": "The cluster is a free molecule that stands for one site of SiO₂, with no lattice to hold it. The etchant is met in buffered and dilute HF. Clusters and etchants are crossed systematically, so this needn't be a workable etch, and one step's rate isn't a film's etch rate.", "cluster_smiles": "F[Si:1]12O[SiH]3O[SiH]4O[SiH](O[SiH](O3)O1)O[SiH](O4)[O:2]2", "etchant_smiles": "[F-:3].F", "numbered_atoms": "1 is the centre, 2 leaves it, and 3 or an atom like it attacks. Protons on N, O, S and halogens are free to move, so the names are of the starting forms.", "total_charge": -1, "method": {"search": "A learned potential (OrbMol-v2), with a correction for the solvent that we fitted to DFT, searched at random for the complexes, intermediates and saddles, with protons passing directly or by way of the other molecules. It kept only paths on which the named etchant breaks the named bond, though a water may bind the centre too, and which leave the cluster's other bonds whole. So an attack by another of the molecules, on another bond or on a capping group may be faster. Most of that search ran on a quicker network that we taught to copy the potential, which then refined the lowest. All structures are closed shells, so no path by way of radicals, or of the solid's own electrons and holes, was searched.", "structures_and_vibrations": "B3LYP-D4 in PySCF, in a C-PCM continuum of water with SMD's radii (but at least 2 Å for metals), then converged the lowest candidates, followed each saddle downhill to both its ends by relaxations in short steps, and gave the vibrations, by differences of its forces. Its basis is def2-SVP on H to F, and def2-TZVP on heavier atoms without the main groups' f functions, with diffuse functions on N, chalcogens and halogens. Every structure, vibration and energy here is from DFT or beyond. ", "energies": "Final energies are single points by PySCF, in the def2-TZVPD basis with density fitting, in SMD's continuum of water at 25 °C, with SMD18's radii for Br and I and at least 2 Å for each metal. Elements past Kr have def2's scalar-relativistic core potentials, and there is no other relativity, no spin–orbit coupling and no counterpoise correction. The second continuum is C-PCM, with 1.2 times the van der Waals radii (1.32 Å for H, and at least 2.4 Å for metals) and no surface tensions. The values in a vacuum are on the same structures. There most ions with two or more negative charges don't bind their last electrons, which only the basis holds in. CCSD(T) is a composite estimate of its basis limit in a vacuum, with ωB97M-V's solvation energy added: Hartree–Fock in quadruple zeta, MP2's correlation extrapolated from triple and quadruple zeta (both by PySCF), and Psi4's DLPNO-CCSD(T) less its local MP2 in triple zeta, with its normal cut-offs, but for a tight one on pairs and looser ones on triples. The bases are jun-cc-pV(n+d)Z for H, B to F and Al to Cl, cc-pwCVnZ for the d block, and aug-cc-pwCVnZ less its highest diffuse shell for the heavier p block, with core potentials from Cu on. The d block's outer cores and the heavier p block's d shells are correlated, and other cores are frozen. On 14 small reactions of ours, the local approximation was 0.014 eV (0.6% of their mean size) from canonical CCSD(T) on average, and at most 0.04 eV (3%), and bound every complex a little too weakly.", "charges_and_bond_orders": "Charges, Wiberg's bond orders (both in intrinsic atomic orbitals) and frontier levels are ωB97M-V's in SMD. Atoms are numbered by their lines in that point's own structure, and angles are in degrees.", "free_energies": "A free energy adds to each method's energy the zero-point and thermal terms of a rigid rotor and harmonic oscillator, with Grimme's free-rotor entropy for soft modes, at 1 mol/L. Each state is the lowest arrangement that was found for it, with no symmetry number or entropy of conformers, so values are for one bond. Changes of conformer and of hydrogen bonds, the moves of protons away from an intermediate's centre or within the reactants' and products' complexes, and a metal's uptake of water are all taken to be fast.", "barriers_and_rates": "The barrier is the largest rise in free energy along the path, from the separate reactants, their complex, or any intermediate that is reached before that rise's top. B3LYP-D4, with estimated thermal terms, judges which minima off the path are so reached. But where such a minimum seemed deep enough to raise the barrier, and its way in lay within about 30 kJ/mol of that top, ωB97M-V at 25 °C settles it for all methods. Every method's barrier is along the path that is lowest by ωB97M-V, which needn't be its own lowest. Rates are Eyring's, with no tunnelling or recrossing. The continuum is that of pure water at 25 °C at every temperature, which is a rough stand-in for a hot or concentrated bath, and its own entropy is counted in the energy. Bringing molecules together costs a gas's entropy here, so a barrier from the separate reactants probably grows too fast with temperature, by roughly 15 kJ/mol in 100 K, and these rates give no reliable activation energy."}, "known_errors": "These calculations missed their check against measurements, in every method. On 31 measured rates of molecules in water, ωB97M-V's barriers are 13 kJ/mol (17%) off on average, which is over a hundredfold in rate. It orders 49 of 53 clearly different pairs of molecules' rates rightly, but its differences are about as far off as the measured ones are large. Against 19 etch rates of Si, Ge and their compounds, each taken as one site's barrier, it's 27 kJ/mol (30%) off, and orders only 16 of 21 clear pairs rightly, so it doesn't predict selectivities. Its 22 activation energies are 30 kJ/mol (51%) too low on average. No molecule tested an oxidation, fluoride's attack on Si, or any bond of Si or Ge but Si–O, and nothing tested HfO₂, ZrO₂, a low-k film or any III–V compound but AlN. For Si–O bonds, ωB97M-V's barriers are 13 kJ/mol (19%) too high on average for four methylsiloxanes with H₃O⁺ and OH⁻, but 30 (30%) too low against six etch rates of silica. In our own tests, three new searches in place of the one, with an earlier and less thorough way of following them up, moved 102 barriers by 4 kJ/mol (6%) on average, 13 of them by over 10, and by at most 26. Converging and vibrating the structures again in a triple-zeta basis on every atom moved 21 smaller cases' barriers by 1.2 kJ/mol (1.4%) on average, and by at most 4. The forces leave out the grid's response. Adding it, on a finer grid, moved 34 structures' free energies by 0.3 kJ/mol on average (0.4% of a typical barrier), and by at most 3.", "separate_reactants": {"about": "The zero of every level is the cluster alone at 1 mol/L, and the etchant together with its waters at 1 mol/L, each in the continuum. The etchant's waters are arranged as in a further search, for forms with fewer hydrogen bonds, whose softer vibrations lower the free energy. ", "cluster": {"centre": "Si2", "centre's_charge": 2.02, "centre's_neighbours": [{"atoms": "Si2–O3", "group": "O(Si), which leaves", "length_ang": 1.616, "bond_order": 0.73, "charge": -1.01, "hydrogen_bonds_accepted": 0}, {"atoms": "Si2–F1", "group": "F", "length_ang": 1.585, "bond_order": 0.67, "charge": -0.56, "hydrogen_bonds_accepted": 0, "angle_from_the_leaving_atom": 108}, {"atoms": "Si2–O15", "group": "O(Si)", "length_ang": 1.625, "bond_order": 0.73, "charge": -1.01, "hydrogen_bonds_accepted": 0, "angle_from_the_leaving_atom": 111}, {"atoms": "Si2–O16", "group": "O(Si)", "length_ang": 1.625, "bond_order": 0.73, "charge": -1.01, "hydrogen_bonds_accepted": 0, "angle_from_the_leaving_atom": 111}], "highest_filled_eV": -12.079, "lowest_empty_eV": 0.802}, "etchant_with_its_waters": {"molecules": "HF₂⁻ + 3 H₂O", "highest_filled_eV": -11.33, "imaginary_modes_counted_as_real_per_cm": ["52i"]}}, "mechanism": "associative: the centre takes a new group, and the bond breaks afterwards", "lowest_path_found": [{"point": "the reactants' complex", "molecules": "Si₆H₅O₉F + HF₂⁻ + 3 H₂O", "free_energy_at_25_C_kJ_per_mol": {"ωB97M-V": 39.6, "PBE0-D3(BJ)": 40.6, "r²SCAN-D4": 34.5, "LC-ωPBE-D3(BJ)": 43.6, "ωB97M-V in C-PCM": 39.9}, "energy_without_thermal_terms_by_ωB97M-V_kJ_per_mol": -32.6, "centre": "Si2", "centre's_charge": 2.0, "centre's_neighbours": [{"atoms": "Si2–O16", "group": "O(Si), which leaves", "length_ang": 1.617, "bond_order": 0.73, "charge": -1.0, "hydrogen_bonds_accepted": 0}, {"atoms": "Si2–F1", "group": "F", "length_ang": 1.583, "bond_order": 0.67, "charge": -0.56, "hydrogen_bonds_accepted": 0, "angle_from_the_leaving_atom": 109}, {"atoms": "Si2–O3", "group": "O(Si)", "length_ang": 1.629, "bond_order": 0.72, "charge": -1.01, "hydrogen_bonds_accepted": 0, "angle_from_the_leaving_atom": 110}, {"atoms": "Si2–O12", "group": "O(Si)", "length_ang": 1.621, "bond_order": 0.73, "charge": -1.01, "hydrogen_bonds_accepted": 0, "angle_from_the_leaving_atom": 111}]}, {"point": "saddle 1", "what": "Between the two ends of its descents, Si2–F17 forms.", "unstable_mode_per_cm": "131i", "that_mode_mostly_changes": ["Si2–F17"], "free_energy_at_25_C_kJ_per_mol": {"ωB97M-V": 45.1, "PBE0-D3(BJ)": 52.1, "r²SCAN-D4": 42.1, "LC-ωPBE-D3(BJ)": 53.9, "ωB97M-V in C-PCM": 45.6}, "energy_without_thermal_terms_by_ωB97M-V_kJ_per_mol": -31.2, "centre": "Si2", "centre's_charge": 1.97, "centre's_neighbours": [{"atoms": "Si2–O16", "group": "O(Si), which leaves", "length_ang": 1.629, "bond_order": 0.71, "charge": -1.0, "hydrogen_bonds_accepted": 0}, {"atoms": "Si2–F1", "group": "F", "length_ang": 1.595, "bond_order": 0.66, "charge": -0.56, "hydrogen_bonds_accepted": 0, "angle_from_the_leaving_atom": 115}, {"atoms": "Si2–O3", "group": "O(Si)", "length_ang": 1.666, "bond_order": 0.66, "charge": -1.02, "hydrogen_bonds_accepted": 0, "angle_from_the_leaving_atom": 103}, {"atoms": "Si2–O12", "group": "O(Si)", "length_ang": 1.63, "bond_order": 0.71, "charge": -1.0, "hydrogen_bonds_accepted": 0, "angle_from_the_leaving_atom": 116}, {"atoms": "Si2–F17", "group": "F", "length_ang": 2.299, "bond_order": 0.18, "charge": -0.58, "hydrogen_bonds_accepted": 3, "angle_from_the_leaving_atom": 81}]}, {"point": "intermediate 1", "what": "an adduct", "molecules": "Si₆H₅O₉F₂⁻ + HF + 3 H₂O", "free_energy_at_25_C_kJ_per_mol": {"ωB97M-V": 20.0, "PBE0-D3(BJ)": 20.4, "r²SCAN-D4": 11.4, "LC-ωPBE-D3(BJ)": 24.9, "ωB97M-V in C-PCM": 18.2}, "energy_without_thermal_terms_by_ωB97M-V_kJ_per_mol": -60.4, "centre": "Si2", "centre's_charge": 1.96, "centre's_neighbours": [{"atoms": "Si2–O16", "group": "O(Si), which leaves", "length_ang": 1.672, "bond_order": 0.64, "charge": -1.01, "hydrogen_bonds_accepted": 0}, {"atoms": "Si2–F1", "group": "F", "length_ang": 1.696, "bond_order": 0.52, "charge": -0.65, "hydrogen_bonds_accepted": 0, "angle_from_the_leaving_atom": 91}, {"atoms": "Si2–O3", "group": "O(Si)", "length_ang": 1.669, "bond_order": 0.66, "charge": -1.01, "hydrogen_bonds_accepted": 0, "angle_from_the_leaving_atom": 118}, {"atoms": "Si2–O12", "group": "O(Si)", "length_ang": 1.787, "bond_order": 0.51, "charge": -1.01, "hydrogen_bonds_accepted": 1, "angle_from_the_leaving_atom": 91}, {"atoms": "Si2–F18", "group": "F", "length_ang": 1.64, "bond_order": 0.6, "charge": -0.6, "hydrogen_bonds_accepted": 0, "angle_from_the_leaving_atom": 120}]}, {"point": "saddle 2", "what": "Between the two ends of its descents, Si2–F18 forms and H29 moves from F18 to O19.", "unstable_mode_per_cm": "126i", "that_mode_mostly_changes": ["Si2–F18", "O19–H29"], "free_energy_at_25_C_kJ_per_mol": {"ωB97M-V": 28.4, "PBE0-D3(BJ)": 39.4, "r²SCAN-D4": 20.6, "LC-ωPBE-D3(BJ)": 37.9, "ωB97M-V in C-PCM": 31.6}, "energy_without_thermal_terms_by_ωB97M-V_kJ_per_mol": -48.8, "centre": "Si2", "centre's_charge": 1.92, "centre's_neighbours": [{"atoms": "Si2–O16", "group": "O(Si), which leaves", "length_ang": 1.701, "bond_order": 0.59, "charge": -1.01, "hydrogen_bonds_accepted": 0}, {"atoms": "Si2–F1", "group": "F", "length_ang": 1.682, "bond_order": 0.54, "charge": -0.64, "hydrogen_bonds_accepted": 0, "angle_from_the_leaving_atom": 97}, {"atoms": "Si2–O3", "group": "O(Si)", "length_ang": 1.75, "bond_order": 0.54, "charge": -1.01, "hydrogen_bonds_accepted": 1, "angle_from_the_leaving_atom": 98}, {"atoms": "Si2–O12", "group": "O(Si)", "length_ang": 1.722, "bond_order": 0.58, "charge": -1.02, "hydrogen_bonds_accepted": 0, "angle_from_the_leaving_atom": 99}, {"atoms": "Si2–F17", "group": "F", "length_ang": 1.684, "bond_order": 0.53, "charge": -0.63, "hydrogen_bonds_accepted": 0, "angle_from_the_leaving_atom": 96}, {"atoms": "Si2–F18", "group": "FH", "length_ang": 2.215, "bond_order": 0.2, "charge": -0.53, "hydrogen_bonds_accepted": 0, "angle_from_the_leaving_atom": 178}], "other_changing_bonds": [{"atoms": "F18–H29", "length_ang": 1.08, "bond_order": 0.47}, {"atoms": "O19–H29", "length_ang": 1.284, "bond_order": 0.35}]}, {"point": "intermediate 2", "what": "an adduct", "molecules": "Si₆H₅O₉F₃²⁻ + H₃O⁺ + 2 H₂O", "free_energy_at_25_C_kJ_per_mol": {"ωB97M-V": 22.0, "PBE0-D3(BJ)": 30.7, "r²SCAN-D4": 12.1, "LC-ωPBE-D3(BJ)": 31.3, "ωB97M-V in C-PCM": 30.7}, "energy_without_thermal_terms_by_ωB97M-V_kJ_per_mol": -66.7, "centre": "Si2", "centre's_charge": 1.92, "centre's_neighbours": [{"atoms": "Si2–O16", "group": "O(Si), which leaves", "length_ang": 1.765, "bond_order": 0.53, "charge": -1.01, "hydrogen_bonds_accepted": 0}, {"atoms": "Si2–F1", "group": "F", "length_ang": 1.706, "bond_order": 0.5, "charge": -0.66, "hydrogen_bonds_accepted": 0, "angle_from_the_leaving_atom": 91}, {"atoms": "Si2–O3", "group": "O(Si)", "length_ang": 1.839, "bond_order": 0.46, "charge": -0.98, "hydrogen_bonds_accepted": 1, "angle_from_the_leaving_atom": 90}, {"atoms": "Si2–O12", "group": "O(Si)", "length_ang": 1.751, "bond_order": 0.54, "charge": -1.03, "hydrogen_bonds_accepted": 0, "angle_from_the_leaving_atom": 92}, {"atoms": "Si2–F17", "group": "F", "length_ang": 1.736, "bond_order": 0.47, "charge": -0.62, "hydrogen_bonds_accepted": 1, "angle_from_the_leaving_atom": 89}, {"atoms": "Si2–F18", "group": "F", "length_ang": 1.714, "bond_order": 0.5, "charge": -0.65, "hydrogen_bonds_accepted": 0, "angle_from_the_leaving_atom": 177}]}, {"point": "saddle 3", "what": "Between the two ends of its descents, H33 moves from O19 to O16.", "unstable_mode_per_cm": "550i", "that_mode_mostly_changes": ["O16–H33", "O19–H33"], "free_energy_at_25_C_kJ_per_mol": {"ωB97M-V": 16.4, "PBE0-D3(BJ)": 26.6, "r²SCAN-D4": 4.8, "LC-ωPBE-D3(BJ)": 24.7, "ωB97M-V in C-PCM": 20.5}, "energy_without_thermal_terms_by_ωB97M-V_kJ_per_mol": -64.9, "note": "By ωB97M-V, with the thermal terms, it lies under a neighbouring minimum, and so is no barrier from that side.", "centre": "Si2", "centre's_charge": 1.92, "centre's_neighbours": [{"atoms": "Si2–O16", "group": "O(Si), which leaves", "length_ang": 1.91, "bond_order": 0.39, "charge": -0.91, "hydrogen_bonds_accepted": 1}, {"atoms": "Si2–F1", "group": "F", "length_ang": 1.7, "bond_order": 0.51, "charge": -0.64, "hydrogen_bonds_accepted": 0, "angle_from_the_leaving_atom": 178}, {"atoms": "Si2–O3", "group": "O(Si)", "length_ang": 1.775, "bond_order": 0.51, "charge": -1.01, "hydrogen_bonds_accepted": 1, "angle_from_the_leaving_atom": 89}, {"atoms": "Si2–O12", "group": "O(Si)", "length_ang": 1.742, "bond_order": 0.55, "charge": -1.03, "hydrogen_bonds_accepted": 0, "angle_from_the_leaving_atom": 90}, {"atoms": "Si2–F17", "group": "F", "length_ang": 1.7, "bond_order": 0.51, "charge": -0.65, "hydrogen_bonds_accepted": 0, "angle_from_the_leaving_atom": 87}, {"atoms": "Si2–F18", "group": "F", "length_ang": 1.7, "bond_order": 0.51, "charge": -0.65, "hydrogen_bonds_accepted": 0, "angle_from_the_leaving_atom": 87}], "other_changing_bonds": [{"atoms": "O16–H33", "length_ang": 1.236, "bond_order": 0.38}, {"atoms": "O19–H33", "length_ang": 1.184, "bond_order": 0.44}]}, {"point": "intermediate 3", "what": "an adduct", "molecules": "Si₆H₆O₉F₃⁻ + 3 H₂O", "free_energy_at_25_C_kJ_per_mol": {"ωB97M-V": 7.0, "PBE0-D3(BJ)": 20.5, "r²SCAN-D4": 2.4, "LC-ωPBE-D3(BJ)": 18.1, "ωB97M-V in C-PCM": 7.9}, "energy_without_thermal_terms_by_ωB97M-V_kJ_per_mol": -75.5, "centre": "Si2", "centre's_charge": 1.94, "centre's_neighbours": [{"atoms": "Si2–O16", "group": "OH(Si), which leaves", "length_ang": 2.054, "bond_order": 0.3, "charge": -0.85, "hydrogen_bonds_accepted": 0}, {"atoms": "Si2–F1", "group": "F", "length_ang": 1.688, "bond_order": 0.52, "charge": -0.64, "hydrogen_bonds_accepted": 0, "angle_from_the_leaving_atom": 84}, {"atoms": "Si2–O3", "group": "O(Si)", "length_ang": 1.757, "bond_order": 0.53, "charge": -1.01, "hydrogen_bonds_accepted": 1, "angle_from_the_leaving_atom": 87}, {"atoms": "Si2–O12", "group": "O(Si)", "length_ang": 1.729, "bond_order": 0.56, "charge": -1.03, "hydrogen_bonds_accepted": 0, "angle_from_the_leaving_atom": 87}, {"atoms": "Si2–F17", "group": "F", "length_ang": 1.679, "bond_order": 0.53, "charge": -0.63, "hydrogen_bonds_accepted": 0, "angle_from_the_leaving_atom": 177}, {"atoms": "Si2–F18", "group": "F", "length_ang": 1.689, "bond_order": 0.52, "charge": -0.64, "hydrogen_bonds_accepted": 0, "angle_from_the_leaving_atom": 84}], "imaginary_modes_counted_as_real_per_cm": ["41i"]}, {"point": "saddle 4", "what": "Between the two ends of its descents, Si2–O16 breaks.", "unstable_mode_per_cm": "44i", "that_mode_mostly_changes": ["Si2–O16"], "free_energy_at_25_C_kJ_per_mol": {"ωB97M-V": 11.2, "PBE0-D3(BJ)": 20.8, "r²SCAN-D4": 5.2, "LC-ωPBE-D3(BJ)": 24.9, "ωB97M-V in C-PCM": 10.4}, "energy_without_thermal_terms_by_ωB97M-V_kJ_per_mol": -67.3, "centre": "Si2", "centre's_charge": 1.99, "centre's_neighbours": [{"atoms": "Si2–O16", "group": "OH(Si), which leaves", "length_ang": 3.028, "bond_order": 0.04, "charge": -0.91, "hydrogen_bonds_accepted": 0}, {"atoms": "Si2–F1", "group": "F", "length_ang": 1.684, "bond_order": 0.54, "charge": -0.64, "hydrogen_bonds_accepted": 0, "angle_from_the_leaving_atom": 82}, {"atoms": "Si2–O3", "group": "O(Si)", "length_ang": 1.691, "bond_order": 0.63, "charge": -1.02, "hydrogen_bonds_accepted": 0, "angle_from_the_leaving_atom": 77}, {"atoms": "Si2–O12", "group": "O(Si)", "length_ang": 1.743, "bond_order": 0.56, "charge": -1.01, "hydrogen_bonds_accepted": 1, "angle_from_the_leaving_atom": 87}, {"atoms": "Si2–F17", "group": "F", "length_ang": 1.637, "bond_order": 0.58, "charge": -0.61, "hydrogen_bonds_accepted": 0, "angle_from_the_leaving_atom": 174}, {"atoms": "Si2–F18", "group": "F", "length_ang": 1.656, "bond_order": 0.57, "charge": -0.61, "hydrogen_bonds_accepted": 0, "angle_from_the_leaving_atom": 70}]}, {"point": "the products' complex", "molecules": "Si₆H₈O₁₀F₃⁻ + 2 H₂O", "free_energy_at_25_C_kJ_per_mol": {"ωB97M-V": -16.9, "PBE0-D3(BJ)": -2.8, "r²SCAN-D4": -23.2, "LC-ωPBE-D3(BJ)": -2.9, "ωB97M-V in C-PCM": -13.1}, "energy_without_thermal_terms_by_ωB97M-V_kJ_per_mol": -104.9, "centre": "Si2", "centre's_charge": 1.93, "centre's_neighbours": [{"atoms": "Si2–O16", "group": "OH(Si), which leaves", "length_ang": 4.056, "bond_order": 0, "charge": -0.92, "hydrogen_bonds_accepted": 0}, {"atoms": "Si2–F1", "group": "F", "length_ang": 1.688, "bond_order": 0.52, "charge": -0.64, "hydrogen_bonds_accepted": 0}, {"atoms": "Si2–O3", "group": "O(Si)", "length_ang": 1.727, "bond_order": 0.58, "charge": -1.02, "hydrogen_bonds_accepted": 0}, {"atoms": "Si2–O12", "group": "O(Si)", "length_ang": 1.772, "bond_order": 0.52, "charge": -1.01, "hydrogen_bonds_accepted": 1}, {"atoms": "Si2–F17", "group": "F", "length_ang": 1.698, "bond_order": 0.5, "charge": -0.64, "hydrogen_bonds_accepted": 0}, {"atoms": "Si2–F18", "group": "F", "length_ang": 1.709, "bond_order": 0.48, "charge": -0.6, "hydrogen_bonds_accepted": 1}, {"atoms": "Si2–O21", "group": "OH₂", "length_ang": 1.938, "bond_order": 0.38, "charge": -0.69, "hydrogen_bonds_accepted": 0}]}], "barrier": {"at_25_C_kJ_per_mol": {"ωB97M-V": 45.1, "PBE0-D3(BJ)": 52.1, "r²SCAN-D4": 42.1, "LC-ωPBE-D3(BJ)": 53.9, "ωB97M-V in C-PCM": 45.6}, "range_over_the_methods_kJ_per_mol": 11.8, "that_range_as_percent_of_ωB97M-V's_barrier": 26, "by_ωB97M-V_it_runs": "from the separate reactants to saddle 1", "its_parts_by_ωB97M-V_kJ_per_mol": {"energy_in_a_vacuum": -70.0, "the_continuum": 38.9, "zero_point_energy": 12.2, "thermal_enthalpy": -3.6, "minus_T_times_entropy": 67.6}, "the_same_rise_by_the_structures'_B3LYP-D4_kJ_per_mol": 40.2}, "rates": [{"celsius": 25, "barrier_by_ωB97M-V_kJ_per_mol": 45.1, "log10_of_the_rate_per_second_with_1_mol_per_L_of_etchant": {"ωB97M-V": 4.9, "PBE0-D3(BJ)": 3.7, "r²SCAN-D4": 5.4, "LC-ωPBE-D3(BJ)": 3.4, "ωB97M-V in C-PCM": 4.8}, "log10_of_the_dilute_rate_constant_from_the_separate_reactants_by_ωB97M-V_L_per_mol_s": 4.9}, {"celsius": 80, "barrier_by_ωB97M-V_kJ_per_mol": 57.3, "log10_of_the_rate_per_second_with_1_mol_per_L_of_etchant": {"ωB97M-V": 4.4, "PBE0-D3(BJ)": 3.4, "r²SCAN-D4": 4.8, "LC-ωPBE-D3(BJ)": 3.1, "ωB97M-V in C-PCM": 4.3}}], "other_minima": [{"point": "intermediate 4", "what": "an adduct", "molecules": "Si₆H₇O₁₀F + HF₂⁻ + 2 H₂O", "free_energy_at_25_C_kJ_per_mol": {"ωB97M-V": 38.3, "PBE0-D3(BJ)": 37.6, "r²SCAN-D4": 28.7, "LC-ωPBE-D3(BJ)": 39.4, "ωB97M-V in C-PCM": 35.5}, "energy_without_thermal_terms_by_ωB97M-V_kJ_per_mol": -40.0, "centre": "Si2", "centre's_charge": 1.94, "centre's_neighbours": [{"atoms": "Si2–O16", "group": "O(Si), which leaves", "length_ang": 1.66, "bond_order": 0.66, "charge": -1.01, "hydrogen_bonds_accepted": 0}, {"atoms": "Si2–F1", "group": "F", "length_ang": 1.631, "bond_order": 0.61, "charge": -0.59, "hydrogen_bonds_accepted": 0, "angle_from_the_leaving_atom": 122}, {"atoms": "Si2–O3", "group": "O(Si)", "length_ang": 1.663, "bond_order": 0.67, "charge": -1.02, "hydrogen_bonds_accepted": 0, "angle_from_the_leaving_atom": 117}, {"atoms": "Si2–O12", "group": "O(Si)", "length_ang": 1.725, "bond_order": 0.59, "charge": -1.02, "hydrogen_bonds_accepted": 0, "angle_from_the_leaving_atom": 95}, {"atoms": "Si2–O21", "group": "OH₂", "length_ang": 1.88, "bond_order": 0.42, "charge": -0.72, "hydrogen_bonds_accepted": 0, "angle_from_the_leaving_atom": 86}]}, {"point": "intermediate 5", "what": "an adduct", "molecules": "Si₆H₇O₁₀F₂⁻ + HF + 2 H₂O", "free_energy_at_25_C_kJ_per_mol": {"ωB97M-V": 19.3, "PBE0-D3(BJ)": 30.7, "r²SCAN-D4": 14.2, "LC-ωPBE-D3(BJ)": 27.1, "ωB97M-V in C-PCM": 22.7}, "energy_without_thermal_terms_by_ωB97M-V_kJ_per_mol": -65.9, "centre": "Si2", "centre's_charge": 1.89, "centre's_neighbours": [{"atoms": "Si2–O16", "group": "O(Si), which leaves", "length_ang": 1.725, "bond_order": 0.57, "charge": -1.01, "hydrogen_bonds_accepted": 0}, {"atoms": "Si2–F1", "group": "F", "length_ang": 1.743, "bond_order": 0.46, "charge": -0.61, "hydrogen_bonds_accepted": 1, "angle_from_the_leaving_atom": 90}, {"atoms": "Si2–O3", "group": "O(Si)", "length_ang": 1.744, "bond_order": 0.56, "charge": -1.02, "hydrogen_bonds_accepted": 0, "angle_from_the_leaving_atom": 96}, {"atoms": "Si2–O12", "group": "O(Si)", "length_ang": 1.731, "bond_order": 0.55, "charge": -1.03, "hydrogen_bonds_accepted": 0, "angle_from_the_leaving_atom": 97}, {"atoms": "Si2–F18", "group": "F", "length_ang": 1.693, "bond_order": 0.51, "charge": -0.64, "hydrogen_bonds_accepted": 0, "angle_from_the_leaving_atom": 94}, {"atoms": "Si2–O21", "group": "OH₂", "length_ang": 1.984, "bond_order": 0.35, "charge": -0.69, "hydrogen_bonds_accepted": 0, "angle_from_the_leaving_atom": 175}], "imaginary_modes_counted_as_real_per_cm": ["18i"]}], "net_reaction": {"about": "That bond's reaction with the neutral reagent, between separate molecules in the continuum with no explicit water, each at 1 mol/L but for water, which is pure. Against eight measured equilibria, ωB97M-V's net reactions are 28 kJ/mol (109%) too favourable for the four in which HF replaces a borate's OH, and 6 (47%) off on average for the rest. Against the NBS tables (Wagman et al., J. Phys. Chem. Ref. Data 11, Suppl. 2, 1982), ωB97M-V in SMD hydrates a lone HF 14 kJ/mol (43%) too weakly, and a water 4 kJ/mol (16%) too strongly, which by itself makes the side with HF too high.", "smiles": "F + F[Si]12O[SiH]3O[SiH]4O[SiH](O3)O[SiH](O[SiH](O4)O1)O2 >> O[SiH]1O[SiH]2O[SiH](O1)O[SiH]1O[SiH](O2)O[Si](F)(F)O1", "free_energy_at_25_C_kJ_per_mol": {"ωB97M-V": -12.4, "PBE0-D3(BJ)": -12.5, "r²SCAN-D4": -17.9, "LC-ωPBE-D3(BJ)": -7.9, "CCSD(T)": -13.9, "ωB97M-V in C-PCM": -9.3}, "energy_without_thermal_terms_by_ωB97M-V_kJ_per_mol": -41.8}, "other_saddles_or_held_points": {"about": "These are the structures' own B3LYP-D4 energies, with no thermal terms, above the reactants' complex. None is on the paths above.", "list": [{"between": ["intermediate 2", "an adduct"], "is_a_saddle": true, "energy_kJ_per_mol": -15.5, "changing_bonds_ang": ["Si–O 1.90", "O–H 1.25", "O–H 1.18"]}, {"between": ["the products' complex", "intermediate 2"], "is_a_saddle": true, "energy_kJ_per_mol": -3.3, "changing_bonds_ang": ["Si–O 1.92", "O–H 1.27", "O–H 1.17"]}, {"between": ["intermediate 5", "intermediate 1"], "is_a_saddle": true, "energy_kJ_per_mol": 0.0, "changing_bonds_ang": ["Si–O 3.16"]}, {"between": ["the products' complex", "an adduct"], "is_a_saddle": true, "energy_kJ_per_mol": 7.3, "changing_bonds_ang": ["Si–O 2.30", "F–H 1.30", "O–H 1.09"]}, {"between": ["the products' complex", "intermediate 5"], "is_a_saddle": true, "energy_kJ_per_mol": 11.0, "changing_bonds_ang": ["Si–O 1.97", "O–H 1.11", "F–H 1.58", "F–H 1.25", "O–H 1.33", "O–H 1.11"]}, {"between": ["the reactants' complex", "intermediate 4"], "is_a_saddle": true, "energy_kJ_per_mol": 12.0, "changing_bonds_ang": ["Si–O 2.52", "F–H 1.17", "F–H 1.12"]}, {"between": ["intermediate 5", "an adduct"], "is_a_saddle": true, "energy_kJ_per_mol": 19.2, "changing_bonds_ang": ["Si–O 1.92", "O–H 1.16", "F–H 1.47", "F–H 1.34", "O–H 1.03", "O–H 1.27", "O–H 1.07"]}, {"between": ["intermediate 4", "an adduct"], "is_a_saddle": true, "energy_kJ_per_mol": 24.1, "changing_bonds_ang": ["F–H 1.43", "O–H 1.04", "O–H 1.23", "O–H 1.19"]}, {"between": ["intermediate 5", "an adduct"], "is_a_saddle": true, "energy_kJ_per_mol": 29.1, "changing_bonds_ang": ["Si–F 2.25", "F–H 1.08", "F–H 1.10", "O–H 1.25", "O–H 1.29"]}]}, "starts_in_the_search": 10548, "series": ["SiF with three bridges to a siloxane cage, in which what changes is the cage", "SiF–O at a corner of the prism Si₆O₉, on the edge between its two triangles, whose other corners bear H with each etchant"], "structures_ang": {"the separate cluster": ["F -3.534 -0.236 1.467", "Si -2.074 -0.134 0.859", "O -1.112 -1.133 1.688", "Si 0.473 -1.565 1.645", "O 0.804 -2.134 0.140", "Si 1.391 -1.396 -1.209", "O 2.193 -0.066 -0.668", "Si 2.043 0.819 0.710", "O 1.376 -0.203 1.815", "O 0.990 2.040 0.434", "Si -0.552 2.251 -0.058", "O -0.742 1.543 -1.529", "Si -1.203 0.032 -1.981", "O 0.125 -0.905 -2.122", "O -2.101 -0.536 -0.715", "O -1.536 1.396 0.958", "H 0.743 -2.547 2.686", "H 2.254 -2.279 -1.983", "H 3.322 1.352 1.161", "H -0.896 3.666 -0.075", "H -1.964 0.034 -3.223"], "the reactants' complex": ["F 0.708 -1.433 2.653", "Si 0.880 -0.416 1.452", "O 2.435 0.067 1.398", "Si 3.391 0.456 0.112", "O 3.257 2.063 -0.151", "Si 2.096 3.170 -0.462", "O 1.284 2.714 -1.818", "Si -0.054 1.787 -2.036", "O 0.400 0.236 -2.257", "Si 1.231 -0.926 -1.463", "O 2.746 -0.349 -1.165", "O 0.558 -1.124 0.029", "O -0.889 1.876 -0.612", "Si -0.412 2.263 0.920", "O 0.980 3.114 0.748", "O -0.078 0.863 1.701", "F -2.241 -1.590 1.658", "F -2.414 -0.718 3.814", "O -1.213 -3.716 0.488", "O -2.930 -0.291 -0.528", "O -1.745 -2.406 -1.975", "H 4.784 0.097 0.346", "H 2.686 4.495 -0.597", "H -0.859 2.244 -3.161", "H 1.282 -2.161 -2.229", "H -1.434 3.006 1.643", "H -2.326 -1.100 2.866", "H -1.810 -4.460 0.656", "H -1.597 -2.958 0.997", "H -2.679 -0.726 0.326", "H -2.351 0.487 -0.586", "H -1.516 -2.950 -1.191", "H -2.171 -1.615 -1.577"], "saddle 1": ["F 0.771 -1.403 2.748", "Si 0.663 -0.459 1.466", "O 2.235 0.089 1.399", "Si 3.283 0.426 0.197", "O 3.237 2.036 -0.113", "Si 2.099 3.156 -0.453", "O 1.308 2.705 -1.824", "Si -0.038 1.792 -2.056", "O 0.399 0.233 -2.258", "Si 1.214 -0.937 -1.453", "O 2.727 -0.376 -1.130", "O 0.498 -1.162 0.005", "O -0.900 1.910 -0.653", "Si -0.448 2.302 0.888", "O 0.959 3.135 0.733", "O -0.183 0.913 1.697", "F -1.449 -1.353 1.634", "F -2.525 -0.977 3.713", "O -1.233 -3.741 0.409", "O -2.880 -0.323 -0.403", "O -1.964 -2.457 -2.018", "H 4.652 0.039 0.520", "H 2.712 4.471 -0.591", "H -0.813 2.249 -3.203", "H 1.257 -2.160 -2.241", "H -1.468 3.090 1.567", "H -2.067 -1.137 2.839", "H -1.936 -4.319 0.742", "H -1.326 -2.904 0.920", "H -2.389 -0.687 0.370", "H -2.407 0.499 -0.613", "H -1.674 -3.003 -1.256", "H -2.312 -1.649 -1.581"], "intermediate 1": ["F -1.256 -1.738 2.808", "Si -0.061 -0.915 1.929", "O 0.795 -2.337 1.752", "Si 1.939 -2.977 0.794", "O 1.227 -3.590 -0.554", "Si 0.295 -3.060 -1.784", "O 1.097 -1.866 -2.586", "Si 1.074 -0.233 -2.398", "O 2.231 0.198 -1.332", "Si 2.542 -0.156 0.249", "O 2.940 -1.755 0.339", "O 1.203 0.058 1.123", "O -0.403 0.125 -1.758", "Si -1.429 -0.780 -0.821", "O -1.053 -2.347 -1.175", "O -1.173 -0.514 0.747", "F -1.660 2.815 2.479", "F 0.134 0.063 3.231", "O 0.323 2.656 1.152", "O -3.243 2.664 0.222", "O -0.908 2.935 -1.235", "H 2.680 -4.043 1.464", "H -0.033 -4.170 -2.670", "H 1.280 0.456 -3.667", "H 3.665 0.678 0.676", "H -2.811 -0.474 -1.177", "H -2.809 2.737 1.099", "H -0.773 2.730 1.931", "H 0.662 1.726 1.162", "H -3.876 3.397 0.192", "H -1.805 2.884 -0.823", "H -0.033 2.793 0.231", "H -0.760 2.043 -1.599"], "saddle 2": ["F 3.275 -0.497 0.754", "Si 1.688 -0.262 0.250", "O 0.183 0.412 -0.336", "Si -1.173 1.087 0.220", "O -2.415 0.028 -0.019", "Si -2.626 -1.560 0.297", "O -2.622 -1.780 1.930", "Si -1.380 -2.129 2.955", "O -0.742 -0.733 3.510", "Si 0.060 0.533 2.817", "O -1.007 1.331 1.840", "O 1.250 -0.025 1.898", "O -0.265 -2.926 2.054", "Si 0.069 -2.903 0.432", "O -1.347 -2.413 -0.274", "O 1.275 -1.904 0.094", "F 2.286 -0.074 -1.313", "F 2.276 1.870 0.383", "O 1.554 3.311 -1.346", "O -0.323 -0.266 -2.961", "O 0.610 2.224 -3.547", "H -1.522 2.340 -0.448", "H -3.883 -2.014 -0.290", "H -1.842 -2.940 4.078", "H 0.505 1.416 3.896", "H 0.390 -4.258 -0.017", "H 2.298 3.860 -1.640", "H -0.061 -0.163 -2.016", "H 1.948 2.500 -0.432", "H 0.253 1.309 -3.408", "H 0.239 -0.976 -3.304", "H -0.136 2.742 -3.886", "H 1.189 2.861 -2.174"], "intermediate 2": ["F 3.378 0.323 1.269", "Si 1.836 0.728 0.663", "O 0.229 1.209 -0.091", "Si -1.219 1.663 0.470", "O -2.321 0.500 0.059", "Si -2.393 -1.121 0.226", "O -2.489 -1.498 1.823", "Si -1.292 -1.789 2.921", "O -0.900 -0.385 3.653", "Si -0.135 0.982 3.115", "O -1.181 1.776 2.107", "O 1.150 0.573 2.266", "O -0.020 -2.344 2.051", "Si 0.450 -2.123 0.477", "O -0.989 -1.791 -0.316", "O 1.516 -0.965 0.280", "F 2.548 0.906 -0.910", "F 2.155 2.390 0.937", "O -0.547 -1.478 -3.058", "O -0.014 0.990 -2.625", "O 2.347 1.588 -3.452", "H -1.696 2.924 -0.105", "H -3.541 -1.642 -0.511", "H -1.730 -2.761 3.919", "H 0.126 1.815 4.293", "H 0.953 -3.399 -0.041", "H -1.349 -1.626 -3.585", "H 0.140 1.048 -1.603", "H -0.781 -1.746 -2.142", "H 0.868 1.250 -3.070", "H -0.229 0.013 -2.855", "H 2.648 1.457 -2.523", "H 2.481 2.530 -3.642"], "saddle 3": ["F 0.969 -0.144 3.316", "Si -0.040 0.079 1.966", "O 1.105 -0.743 0.887", "Si 2.589 -0.463 0.331", "O 2.540 -0.485 -1.323", "Si 1.529 0.196 -2.407", "O 1.726 1.830 -2.390", "Si 0.973 2.986 -1.489", "O 1.823 3.231 -0.119", "Si 2.042 2.280 1.219", "O 3.059 1.046 0.801", "O 0.628 1.652 1.627", "O -0.502 2.364 -1.116", "Si -1.085 0.828 -1.045", "O -0.021 -0.073 -1.928", "O -1.229 0.282 0.485", "F -0.787 -1.424 2.227", "F -1.248 0.805 2.916", "O -3.324 -0.833 0.960", "O -2.710 -3.230 0.248", "O -0.135 -2.812 -0.490", "H 3.592 -1.446 0.747", "H 1.783 -0.347 -3.738", "H 0.855 4.235 -2.235", "H 2.680 3.113 2.242", "H -2.410 0.764 -1.666", "H -4.039 -0.472 0.410", "H -3.183 -3.556 -0.533", "H -3.166 -1.799 0.660", "H -0.193 -2.372 -1.352", "H -1.764 -3.114 -0.042", "H 0.256 -2.118 0.094", "H -2.312 -0.259 0.735"], "intermediate 3": ["F -0.734 -1.320 2.225", "Si 0.059 0.147 1.966", "O 1.109 -0.690 0.834", "Si 2.575 -0.445 0.206", "O 2.452 -0.521 -1.439", "Si 1.435 0.158 -2.517", "O 1.655 1.789 -2.527", "Si 0.933 2.977 -1.644", "O 1.804 3.245 -0.293", "Si 2.082 2.321 1.049", "O 3.072 1.072 0.613", "O 0.685 1.699 1.532", "O -0.544 2.380 -1.227", "Si -1.157 0.861 -1.157", "O -0.113 -0.075 -2.010", "O -1.264 0.352 0.408", "F 1.082 -0.060 3.282", "F -1.148 0.907 2.872", "O -3.522 -0.722 0.878", "O -2.827 -3.172 0.037", "O -0.133 -2.912 -0.319", "H 3.580 -1.428 0.617", "H 1.657 -0.412 -3.843", "H 0.812 4.208 -2.418", "H 2.759 3.169 2.032", "H -2.497 0.801 -1.738", "H -3.340 -1.672 0.633", "H -2.960 -3.901 0.660", "H -3.743 -0.732 1.822", "H 0.008 -2.741 -1.262", "H -1.844 -3.095 -0.070", "H 0.240 -2.121 0.136", "H -2.175 -0.069 0.662"], "saddle 4": ["F -2.985 0.556 -1.663", "Si -2.215 0.600 -0.166", "O -1.395 1.981 -0.696", "Si -0.634 3.260 -0.065", "O 0.808 3.473 -0.817", "Si 2.196 2.646 -1.041", "O 2.738 2.101 0.414", "Si 2.457 0.685 1.207", "O 1.229 0.899 2.257", "Si -0.331 1.411 2.190", "O -0.358 2.918 1.523", "O -1.170 0.425 1.218", "O 2.026 -0.395 0.051", "Si 1.620 -0.268 -1.545", "O 1.895 1.308 -1.940", "O 0.053 -0.569 -1.796", "F -3.530 1.113 0.663", "F -2.322 -1.053 -0.169", "O -0.838 -4.221 0.153", "O -0.800 -3.014 -2.269", "O -0.357 -2.184 1.890", "H -1.395 4.503 -0.193", "H 3.182 3.511 -1.682", "H 3.644 0.247 1.936", "H -0.846 1.456 3.560", "H 2.492 -1.152 -2.327", "H -1.717 -4.578 0.354", "H -0.266 -1.506 -1.965", "H -0.818 -3.501 -1.403", "H -0.701 -3.488 0.808", "H -0.180 -3.507 -2.828", "H -0.754 -2.329 2.762", "H -0.730 -1.328 1.582"], "the products' complex": ["F 2.152 1.886 2.424", "Si 1.336 1.470 1.006", "O -0.203 1.521 1.790", "Si -1.647 2.058 1.331", "O -2.801 0.924 1.644", "Si -3.310 -0.510 1.073", "O -3.361 -0.472 -0.572", "Si -2.252 -0.913 -1.705", "O -1.371 0.386 -2.137", "Si -0.578 1.617 -1.381", "O -1.615 2.304 -0.302", "O 0.670 0.989 -0.564", "O -1.289 -2.029 -0.976", "Si -1.167 -2.591 0.572", "O -2.225 -1.684 1.452", "O 0.348 -2.462 1.128", "F 1.322 3.098 0.523", "F 1.609 -0.176 1.376", "O 3.999 -0.937 -0.559", "O 1.658 -1.210 -1.860", "O 3.089 1.401 0.183", "H -2.068 3.290 2.005", "H -4.628 -0.813 1.626", "H -2.905 -1.470 -2.886", "H -0.209 2.590 -2.412", "H -1.534 -4.007 0.631", "H 0.794 -1.583 1.193", "H 3.180 -1.232 -1.035", "H 4.099 -1.547 0.188", "H 1.004 -1.908 -1.703", "H 1.297 -0.427 -1.375", "H 3.155 1.952 -0.615", "H 3.452 0.487 -0.065"], "intermediate 4": ["F -1.220 1.475 2.642", "Si -0.911 0.839 1.172", "O 0.579 0.169 0.867", "Si 1.831 0.454 -0.135", "O 1.549 -0.294 -1.568", "Si 0.416 -0.294 -2.743", "O 0.297 1.221 -3.374", "Si -0.686 2.480 -2.970", "O 0.068 3.395 -1.848", "Si 0.612 3.129 -0.315", "O 1.884 2.076 -0.403", "O -0.535 2.403 0.551", "O -2.029 1.804 -2.307", "Si -2.261 0.366 -1.533", "O -1.050 -0.612 -2.078", "O -2.116 0.541 0.069", "F 0.569 -3.390 -0.051", "F -1.579 -2.761 0.435", "O 2.069 -2.840 2.113", "O 0.286 -1.634 3.781", "O -1.420 -0.777 1.987", "H 3.089 -0.035 0.421", "H 0.770 -1.271 -3.768", "H -1.014 3.292 -4.137", "H 1.050 4.411 0.235", "H -3.574 -0.180 -1.861", "H 0.722 -0.903 4.246", "H 1.566 -3.022 1.285", "H 2.805 -2.270 1.843", "H 0.990 -2.041 3.211", "H -0.456 -3.089 0.166", "H -1.512 -1.559 1.351", "H -0.791 -1.083 2.717"], "intermediate 5": ["F 2.387 0.100 -1.170", "Si 1.280 -1.005 -0.399", "O 0.334 -2.160 0.501", "Si -0.854 -2.169 1.577", "O -2.287 -2.565 0.852", "Si -3.146 -2.023 -0.423", "O -3.579 -0.454 -0.157", "Si -2.801 0.947 -0.543", "O -1.887 1.409 0.728", "Si -0.558 0.748 1.453", "O -1.027 -0.648 2.201", "O 0.519 0.368 0.331", "O -1.836 0.594 -1.821", "Si -1.178 -0.835 -2.351", "O -2.198 -2.002 -1.760", "O 0.311 -1.046 -1.825", "F 1.846 3.506 0.328", "F 2.292 -2.261 -0.915", "O 3.192 1.574 1.801", "O 1.302 2.429 -1.765", "O 2.526 -0.903 1.142", "H -0.648 -3.126 2.666", "H -4.326 -2.862 -0.614", "H -3.759 2.001 -0.868", "H -0.085 1.709 2.451", "H -1.225 -0.864 -3.814", "H 0.343 2.294 -1.839", "H 2.693 2.256 1.302", "H 2.982 1.742 2.733", "H 1.676 1.523 -1.612", "H 1.580 3.073 -0.561", "H 2.780 0.039 1.385", "H 3.351 -1.389 0.988"]}, "run_times": ["search by a learned potential (OrbMol-v2) plus a model of solvation (33 atoms): 991 s on 32 vCPUs (AMD EPYC).", "convergence of saddles, with the descents to their ends, by B3LYP-D4 in C-PCM water, in PySCF, 13 runs (33 atoms): 685 to 7,482 s each on 16 vCPUs (AMD EPYC, Intel Xeon).", "relaxation of the lowest candidates by B3LYP-D4 in C-PCM water, in PySCF, 11 runs (21 to 33 atoms): 70 to 1,950 s each on 16 vCPUs (AMD EPYC, Intel Xeon).", "vibrations by B3LYP-D4 in C-PCM water, in PySCF, 24 runs (21 to 33 atoms): 636 to 2,493 s each on 32 vCPUs (AMD EPYC, Intel Xeon).", "def2-TZVPD single points in PySCF, in four functionals in SMD water, and in ωB97M-V also in C-PCM and a vacuum, 17 runs (33 atoms): 854 to 1,451 s each on 16 vCPUs (AMD EPYC, Intel Xeon).", "search by a learned potential (OrbMol-v2) plus a model of solvation, 3 runs (12 to 23 atoms): 199 to 406 s each on 16 vCPUs (AMD EPYC).", "relaxation of the lowest candidates by B3LYP-D4 in C-PCM water, in PySCF, 2 runs (2 to 12 atoms): 12 to 105 s each on 4 vCPUs (AMD EPYC).", "vibrations by B3LYP-D4 in C-PCM water, in PySCF, 2 runs (2 to 12 atoms): 7 to 189 s each on 4 vCPUs (AMD EPYC).", "search by a learned potential (OrbMol-v2) plus a model of solvation (2 atoms): 11 s on 4 vCPUs (AMD EPYC).", "def2-TZVPD single points in PySCF, in four functionals in SMD water, and in ωB97M-V also in C-PCM and a vacuum, 2 runs (21 to 23 atoms): 558 to 632 s each on 8 vCPUs (AMD EPYC).", "def2-TZVPD single points in PySCF, in four functionals in SMD water, and in ωB97M-V also in C-PCM and a vacuum, 2 runs (2 to 12 atoms): 11 to 116 s each on 4 vCPUs (AMD EPYC, Intel Xeon)."]}